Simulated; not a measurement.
{"formula": "MnAlGe", "space_group": "Cm", "property": "altermagnetism and spin splitting", "method": {"name": "r²SCAN", "program": "dft", "known_error": "Its classing of a given order agreed with a second analysis for all 137 antiferromagnets in our tests, so it is as sure as the calculated order and structure."}, "notes": ["The remaining notes are on the crystal's structure and ground state.", "The crystal's structure is within 0.1 Å of space group Imm2.", "r²SCAN can give a metal moments that are too large, or that the real one lacks, and can choose the wrong order."], "caution": "The crystal's structure or ground state is in some doubt; see the notes after the results.", "values": {"is_altermagnet": false, "largest_spin_moment_within_a_sphere_μB": 2.9}, "measured": ["Measured on MnAlGe (Cu2Sb type, P4/nmm): ordered moment 1.7 μB (for Mn, M(I) site).", "Measured on MnAlGe (P4/nmm): ordered moment 1.4 μB (powder, for Mn, neutron diffraction)."], "structure": {"cell": {"a": 8.858, "b": 3.008, "c": 3.466, "beta": 112.6}, "sites": [["Mn", "2a", 0, 0, 0], ["Al", "2a", 0.3338, 0, 0.3321], ["Ge", "2a", 0.659, 0, 0.6604]], "relaxed_in": "r²SCAN", "starting_structure": "a guess, made by putting other elements into another crystal's structure, and relaxing or resizing it with learned potentials"}, "ground_state": {"method": "r²SCAN", "program": "dft", "energy_above_hull_meV_per_atom": 146, "magnetic_order": "antiferromagnetic"}, "notes_on_the_results": {"notes": ["In the calculated order, spins are parallel out to 3.01 Å, and opposed in all of the Mn–Mn pairs at 3.47 Å and in all at 4.59 Å. The real crystal's pattern can be another.", "It isn't an altermagnet, since a translation takes one spin's atoms to the other's, which makes the two spins' bands the same at every k-point. None of the orders that were searched is one.", "The remaining notes are on the crystal's structure and ground state.", "The crystal's relaxation began in space group I4mm with 3 atoms in the primitive cell, and didn't keep that symmetry.", "Another structure of this formula, a measured one (COD 9008318) in space group P4/nmm, lies 126 meV per atom below the crystal."]}}